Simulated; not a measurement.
{"formula": "Ag3AsS3", "space_group": "R3c", "property": "pair of antisites", "of": {"defect": "Ag and As on each other's sites", "charge": 0}, "method": {"name": "r²SCAN supercell, relaxed in a fixed cell", "program": "dft", "known_error": "It wasn't checked against measurement; in our tests larger cells changed it by up to 0.52 eV, and may change it by more where the two atoms aren't neighbours or leave their sites."}, "notes": ["Two nearby atoms of unlike elements, from among Ag and As, were exchanged in a supercell of 70 atoms that repeats every 10.7 Å, and all atoms were relaxed in the fixed cell.", "Only the neutral defect was calculated, though in a crystal with a gap a charged one may cost less.", "The remaining notes are on the crystal's structure and ground state.", "r²SCAN puts Cu's and Ag's filled d levels too high, so such a compound's gap is typically 0.6 to 1.1 eV too narrow, and can close."], "caution": "The crystal's structure or ground state is in some doubt; see the notes after the results.", "values": {"energy_to_exchange_two_nearby_atoms_eV": 1.46}, "structure": {"cell": {"a": 10.733, "c": 9.138}, "sites": [["Ag", "18b", -0.0374, 0.3757, 0], ["As", "6a", 0, 0, 0.3829], ["S", "18b", 0.1159, 0.2155, 0.5026]], "relaxed_in": "r²SCAN", "starting_structure": "a calculated one from the Materials Project"}, "ground_state": {"method": "r²SCAN", "program": "dft", "energy_above_hull_meV_per_atom": 0, "magnetic_order": "none"}, "notes_on_the_results": {"notes": ["The cheapest pair is Ag–As (3.57 Å), whose exchange takes 1.46 eV.", "The mean distance to the atoms that were nearest to each site goes from 2.45 to 2.78 Å with As on Ag's site (2 S, which end at 2.36 to 3.20 Å) and from 2.28 to 2.48 Å with Ag on As's site (3 S). Those atoms are each site's nearest before the swap, and needn't be so afterwards. The distances that shorten by 0.4 Å or more, to under 3.6 Å, are 2 Ag–S from 3.52 to 2.45 Å, 2 Ag–Ag from 3.53 to 2.90 Å, 1 As–S from 3.54 to 2.23 Å, 1 Ag–Ag from 3.86 to 2.90 Å, 1 Ag–S from 3.51 to 2.54 Å, 4 Ag–Ag from 3.49 to 3.00 Å and 23 more, which may include new bonds. In all, 5 Ag and 2 S move by 0.6 to 2.0 Å.", "The crystal's gap in r²SCAN is 1.34 eV, and the swap leaves no level deep in it, and no free electrons or holes. Its empty levels lie down to about 0.2 eV under the conduction band.", "The swap is set against the supercell relaxed without it, which lies 0.02 eV above the undistorted crystal. A learned potential (PET-OMat) gave DFT its first guesses. It also pushed the atoms around this pair to look for other minima, and the lowest that it reached in that way led DFT to a higher form. Also relaxed: Ag–As (3.66 Å) from its first guess, 0.05 eV higher; Ag–As (3.57 Å) from a pushed guess, 0.09 eV higher; Ag–As (3.95 Å), 0.24 eV higher; Ag–As (3.66 Å) from a pushed guess, 0.26 eV higher.", "The remaining notes are on the crystal's structure and ground state.", "The crystal's relaxation moved far from the starting structure."]}, "run_times": {"this_property": ["The learned potential PET-OMat, relaxations of a supercell with an antisite pair (70 atoms, 3 defect positions): 2.7 min on 16 vCPUs (AMD EPYC).", "r²SCAN relaxation in a fixed cell, 6 runs (70 atoms, 4 k-points): from 74 s (15 steps) to 2.0 min (13 steps) on 16 vCPUs, summing to 9.2 min.", "r²SCAN single point, 14 runs (70 atoms): from 25 s (4 k-points, spin-polarised) to 2.3 min (16 k-points) on 16 vCPUs, summing to 19 min.", "r²SCAN single point, 2 runs (14 atoms): 8 s (20 k-points) and 16 s (80 k-points) on 4 vCPUs (Intel Xeon).", "Together these used 8.2 vCPU-hours.", "Its runs, timed or not, include those on the perfect crystal."]}}